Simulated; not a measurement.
{"formula": "CaZn1.2Pt3.8", "space_group": "P6/mmm", "property": "random alloy", "of": {"alloy": "Ca(Zn1-xPtx)5", "x": 0.76}, "method": {"name": "r²SCAN on a special quasirandom cell of 60 atoms, at 0 K and without the entropy of mixing", "program": "The DFT code, and icet 4.0 for the arrangement", "known_error": "We have no test on such alloys, and in our tests on eight alloys of two metals, the mixing energy missed the measured or fitted one by 17 meV per atom on average, and by 48 in Cu–Au."}, "notes": ["Neither end member was found to have moments, and the cell was calculated without spin.", "The distances are means over each shared site's 6 or 8 nearest atoms.", "Zn is spread evenly over 2 kinds of site, though real atoms may prefer one.", "The formation energy is relative to fcc Ca, fcc Pt and hcp Zn."], "structure": {"cell": {"a": 5.323, "c": 4.357}, "sites": [["Ca", "1a", 0, 0, 0], [{"Zn": 0.24, "Pt": 0.76}, "2c", "1/3", "2/3", 0], [{"Zn": 0.24, "Pt": 0.76}, "3g", 0.5, 0, 0.5]], "relaxed_in": "r²SCAN", "starting_structure": "one between the relaxed CaZn5 and CaPt5, both begun in the structure of CaZn5, which is a calculated one from the Materials Project"}, "values": {"mixing_energy_meV_per_atom": -182.6, "interaction_parameter_eV_per_shared_site": -1.201, "formation_energy_eV_per_atom": -0.694, "density_g_per_cm3": 13.35, "volume_Å3_per_atom": 17.82, "volume_above_vegards_law_percent": -0.2, "mean_nearest_neighbour_distances_Å": {"Zn–Zn": 2.73, "Zn–Pt": 2.61, "Pt–Pt": 2.7}}, "ground_state": {"method": "r²SCAN", "program": "dft", "energy_above_hull_meV_per_atom": 93}, "notes_on_the_results": {"notes": ["Among measured and predicted phases the hull is of CaPt3 (R-3m), PtZn (P4/mmm) and CaPt2 (Fd-3m), and lies 276 meV per atom below the end members in this structure, from which the mixing energy is taken.", "The mixing energy takes the end members on their usual meshes, and would be −183.9 meV per atom with them on the cell's own k-points. In our tests on small cells of metals, the k-points left errors of up to 4 meV per atom in the mixing energy.", "The structure is the supercell's average, in CaZn5's symmetry, and the atoms lie up to 0.33 Å from its sites. A learned potential took the relaxation's first steps, and DFT finished it."]}, "run_times": {"this_property": ["r²SCAN single point, 5 runs (6 atoms): from 7 s (441 k-points, light settings) to 11 s (441 k-points, spin-polarised, light settings) on 4 vCPUs (AMD EPYC), summing to 44 s.", "r²SCAN relaxation (6 atoms, 441 k-points, 4 steps): 9 s on 4 vCPUs (AMD EPYC).", "r²SCAN single point with band energies (6 atoms, 640 k-points, bands at 192 k-points): 19 s on 4 vCPUs (AMD EPYC).", "The learned potential PET-MAD, first guess at the structure, which DFT may not use (6 atoms): 7 s on 4 vCPUs (AMD EPYC).", "r²SCAN single point, 8 runs (6 atoms): from 4 s (80 k-points, spin-polarised) to 18 s (960 k-points) on 4 vCPUs (AMD EPYC), summing to 61 s.", "r²SCAN single point (60 atoms, 96 k-points): 5.5 min on 16 vCPUs (Intel Xeon).", "r²SCAN relaxation, 4 runs (6 atoms): from 4 s (150 k-points, 2 steps) to 8 s (891 k-points, 4 steps) on 4 vCPUs (AMD EPYC), summing to 23 s.", "r²SCAN relaxation (60 atoms, 48 k-points, 6 steps): 4.7 min on 16 vCPUs (Intel Xeon).", "r²SCAN single point with band energies (6 atoms, 576 k-points, bands at 166 k-points): 6 s on 4 vCPUs (AMD EPYC).", "The learned potential PET-MAD, relaxations of the shaken end members, with the choice of their supercell (60 atoms): 34 s on 4 vCPUs (AMD EPYC).", "icet and the learned potential PET-MAD, search for a special quasirandom structure, and its relaxation to start DFT from (60 atoms): 35 s on 4 vCPUs (AMD EPYC).", "Together these used 3.0 vCPU-hours.", "Its runs, timed or not, include those on its pure end members."]}}